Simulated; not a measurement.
{"formula": "CsLiCdP2O7", "space_group": "Pmc2_1", "property": "surface energy and band edges", "of": {"face": "(1 0 2)", "terminations": ["half a plane of Cs, with O at 0.38 Å beneath it as cut", "half a plane of Cs, with O at 0.52 Å beneath it as cut"]}, "method": {"name": "r²SCAN on a slab", "program": "dft"}, "notes": ["The cut leaves half of one plane on each side, and a face that ends in a whole plane can have very different values.", "The slab's two sides differ, so its energy and stress are their means, and any pair of numbers is in the order of the terminations.", "The slab is bare and stoichiometric. A learned potential (PET-OMat) chose its cut.", "The remaining notes are on the crystal's structure and ground state.", "The gap in r²SCAN is typically 20 to 30% too narrow, by our tests."], "caution": "Some of these results are doubtful; see the notes after them.", "values": {"mean_surface_energy_J_per_m2": null, "ionisation_energy_eV": null, "electron_affinity_eV": null}, "structure": {"cell": {"a": 12.69, "b": 5.341, "c": 10.612}, "sites": [["Cs", "2a", 0, 0.0204, 0], ["Cs", "2b", 0.5, 0.4758, 0.2561], ["Li", "4c", 0.25, 0.479, 0.0134], ["Cd", "4c", 0.249, 0.0845, 0.7238], ["P", "4c", 0.1178, 0.4683, 0.2558], ["P", "4c", 0.3817, 0.0122, 0.498], ["O", "2a", 0, 0.4534, 0.8007], ["O", "2b", 0.5, 0.0637, 0.0414], ["O", "4c", 0.1202, 0.1848, 0.2571], ["O", "4c", 0.1379, 0.4106, 0.6278], ["O", "4c", 0.1894, 0.4064, 0.8527], ["O", "4c", 0.3123, 0.1735, 0.0694], ["O", "4c", 0.3594, 0.2746, 0.5469], ["O", "4c", 0.379, 0.0144, 0.8558]], "relaxed_in": "r²SCAN", "starting_structure": "a calculated one from the Materials Cloud three-dimensional crystals database, as copied in the data set Massive Atomic Diversity", "slab": {"atoms": 240, "thickness_A": 24.5, "surface_cell": {"a": 5.34, "b": 27.51, "gamma": 90.0}}}, "ground_state": {"method": "r²SCAN", "program": "dft", "energy_above_hull_meV_per_atom": 0, "magnetic_order": "none"}, "notes_on_the_results": {"notes": ["As cut, the slab has an electric field inside, from a polar cut or from charge that passes between its sides, and it wasn't relaxed. Another termination of this face needn't have one. Such a field tilts a slab's levels, and makes its energy depend on its thickness. So its figures are unreliable, and none is given as a value.", "The cut breaks 15.0 Cs–O (3.14 to 3.76 Å), 4.1 Cd–O (2.20 to 2.55 Å) and 2.7 Li–O (1.91 to 1.96 Å) bonds per nm², for the two new faces together."], "on_the_method": {"known_error": "None applies, since it gives no value."}}, "run_times": {"this_property": ["The learned potential PET-OMat, first guess at the structure, which DFT may not use (48 atoms): 17 s on 4 vCPUs (AMD EPYC).", "The learned potential PET-OMat, screening and relaxations of candidate slabs, 8 runs: from 11 s (at most 128 atoms) to 24 min (at most 200 atoms, 9 faces) on 16 vCPUs, summing to 63 min.", "r²SCAN relaxation in a fixed cell, 8 runs (cell with vacuum): from 95 s (144 atoms, 2 k-points, 10 steps) to 7.9 min (240 atoms, 4 k-points, 10 steps) on 16 vCPUs, summing to 27 min.", "r²SCAN single point, 26 runs: from 20 s (48 atoms, 24 k-points) to 16 min (240 atoms, 22 k-points, cell with vacuum) on 16 vCPUs, summing to 75 min.", "r²SCAN single point, 3 runs (48 atoms, 20 k-points): 37 to 67 s each on 4 vCPUs, summing to 2.4 min.", "r²SCAN single point with band energies, 4 runs (240 atoms, 4 k-points, bands at 12 k-points, cell with vacuum): 5.7 to 8.1 min each on 16 vCPUs (AMD EPYC), summing to 28 min.", "r²SCAN single point with band energies, 2 runs (48 atoms, bands at 1 k-point): 23 s (8 k-points) and 31 s (12 k-points) on 4 vCPUs (AMD EPYC).", "HSE06 single point with band energies (48 atoms, 8 k-points, bands at 1 k-point): 31 s on 32 vCPUs (AMD EPYC).", "HSE06 single point, 4 runs (144 atoms, 2 k-points, cell with vacuum): 2.9 to 5.2 min each on 16 vCPUs, summing to 17 min.", "Together these used 57 vCPU-hours.", "These runs were for 9 cuts of its faces together."]}}